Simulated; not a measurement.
{"formula": "Mo2Ru5AlB2", "space_group": "P4/mbm", "property": "optical response and colour of a metal", "method": {"name": "r²SCAN", "program": "dft", "known_error": "In our tests on 21 metals, its reflectance near 633 nm missed the measured one by 4 percentage points in the median, but by 19 to 28 in copper, TiN and AuAl₂, and in an earlier test by 38 in VN."}, "notes": ["The spectrum is that of independent particles, without local fields or spin–orbit coupling. The free electrons' damping isn't calculated, but taken as 0.1 eV. The transitions between bands are smeared by 0.1 eV, and their lifetimes, which would smooth peaks and dips, are left out.", "A reflectance is a flat surface's at normal incidence, and the colour is that of its mirror reflection in daylight. They and ε are means over polarisations. The film is free-standing and has that mean ε, and the sunlight is AM1.5G. The sphere is far smaller than the wavelength, and a value for a range is a mean over photon energy.", "The lowest plasmon is taken as the first energy at which ε₁ rises through zero with an ε₂ under 2, or under 5 if that zero is sharp."], "caution": "Some of these results are doubtful; see the notes after them.", "structure": {"cell": {"a": 9.239, "c": 2.891}, "sites": [["Mo", "4g", 0.1786, 0.6786, 0], ["Ru", "2c", 0, 0.5, 0.5], ["Ru", "8j", 0.0675, 0.2156, 0.5], ["Al", "2a", 0, 0, 0], ["B", "4g", 0.375, 0.875, 0]], "relaxed_in": "r²SCAN", "starting_structure": "a calculated one from the Alexandria database"}, "values": {"unscreened_plasma_energy_of_free_electrons_eV": 3.19, "least_unscreened_plasma_energy_over_polarisations_eV": 1.51, "polarisation_of_plasmon_and_onset": "along c", "lowest_plasmon_eV": null, "interband_onset_eV": null, "reflectance_percent": {"450 nm": 55, "550 nm": 57, "633 nm": 60, "650 nm": 60}, "permittivity_at_633_nm": {"ε1": 7.4, "ε2": 34}, "interband_ε2": {"0.5 eV": 47, "0.75 eV": 25, "1 eV": 27, "1.25 eV": 34, "1.5 eV": 41, "2 eV": 33, "3 eV": 24, "5 eV": 12}, "colour_CIELAB": {"L*": 80, "a*": 2, "b*": 2, "C*": 2}, "sunlight_absorbed_by_an_opaque_piece_percent": 41, "daylight_through_a_10_nm_film_percent": 14, "width_of_hyperbolic_range_eV": 0.0, "absorption_of_a_small_sphere_in_water_um2_per_um3": {"400 to 700 nm": 8.7, "700 to 1350 nm": 2.6}, "mean_interband_ε2_from_800_to_2500_nm": 33}, "ground_state": {"method": "r²SCAN", "program": "dft", "energy_above_hull_meV_per_atom": 0, "magnetic_order": "none"}, "notes_on_the_results": {"notes": ["The free electrons' plasma energy is 3.19 eV (1.5 across c and 5.1 along c). The plasmon is given for light polarised along c, where the crystal conducts best. That polarisation's ε₁ first rises through zero at 0.83 eV, but with an ε₂ of 30 that is too damped to count as a plasmon. That polarisation has no plasmon up to 24 eV.", "Up to 8 eV, the mean ε₂ of the transitions between bands has a local peak of 41 at 1.6 eV. For light polarised along c, the ε₂ of the transitions between bands is already over 1 at 0.3 eV, the lowest energy that is looked at, so no onset is given.", "At 633 nm, by axis, ε is 11 + 38i across c and −0.27 + 26i along c. Depending on the polarisation, it reflects 60% across c and 58% along c, a contrast of 2 points.", "The absorption of a small sphere of it in water has no strong, clear peak between 0.5 and 5 eV, but rises to 43 μm² per μm³ by 5 eV. The sphere's plasmon needs ε₁ near −3.5 and a small ε₂.", "From 2.89 eV to 3.67 eV, ε₁ is negative for one polarisation and positive for another, and that is the widest of several such stretches. But to count as hyperbolic it has to be larger in size than ε₂ in both, and no such range is 0.05 eV wide. Within that stretch it comes nearest at 3.49 eV, where ε is −0.93 + 20i across c and 1.3 + 27i along c.", "Its free electrons move almost only along one direction. Such a metal often opens a gap by a Peierls distortion, which needs a larger cell or less symmetry than the relaxation allows."]}, "run_times": {"this_property": ["r²SCAN single point with independent-particle optics (20 atoms, 256 k-points, 269 bands, k·p interpolation between the k-points): 8.3 min on 4 vCPUs (Intel Xeon)."]}}